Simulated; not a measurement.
{"formula": "SrVMoO6", "space_group": "P1", "property": "phonon spectrum", "method": {"name": "harmonic phonons by finite displacements in r²SCAN+U", "program": "The DFT code for the forces and phonopy 4.13 for the interpolation, with our own scripts for the force constants and sums", "known_error": "In our tests of r²SCAN on magnetic insulators, mostly with a U, the highest optical frequency at Γ, without any longitudinal shift, was typically 1% from the measured one and at worst 35% (17 crystals), and the entropy, which lacks the spins' part, up to 22% too low (4)."}, "notes": ["The force constants are from frozen waves at 8 distinct wavevectors, on a superlattice that is at least 10 Å across.", "The LO–TO splitting is from Born charges and ε∞ found by perturbation theory with PBEsol+U, on the crystal as relaxed in PBEsol+U, with a U of 4.38 eV on Mo and 2.4 eV on V, so the longitudinal modes and the highest frequency are less sure than the rest.", "The optical frequencies at Γ are without the shift of the longitudinal modes.", "The sums over the modes are given whether or not the crystal survives to each temperature, and leave out anharmonicity, thermal expansion and the spins' part.", "An instability between the calculated wavevectors could be missed, as could a weak one to a uniform strain.", "The Debye temperature is that of a Debye spectrum with the same mean frequency, and can lie far from the usual one, which rests on the sound waves.", "Wavevectors q are in the reciprocal axes of the conventional cell.", "The remaining notes are on the crystal's structure and ground state.", "r²SCAN+U can choose the wrong magnetic order, or give one to a crystal that really has none.", "A U can give moments to a compound with one d electron that really has none, as it does the metal SrVO₃, and VO₂, whose ions really pair."], "caution": "Some of these results are doubtful; see the notes after them.", "structure": {"cell": {"a": 5.067, "b": 5.121, "c": 5.338, "alpha": 90.75, "beta": 91.43, "gamma": 118.07}, "sites": [["Sr", "1a", 0, 0, 0], ["V", "1a", 0.3291, 0.6701, 0.4457], ["Mo", "1a", 0.6563, 0.317, 0.5235], ["O", "1a", 0.0035, 0.3673, 0.678], ["O", "1a", 0.0034, 0.6081, 0.284], ["O", "1a", 0.3802, 0.0017, 0.6888], ["O", "1a", 0.4078, 0.3837, 0.2757], ["O", "1a", 0.6221, 0.6167, 0.6872], ["O", "1a", 0.6173, -0.0036, 0.2845]], "relaxed_in": "r²SCAN+U (U = 1 eV on V and 2.7 eV on Mo)", "starting_structure": "a calculated one from the Alexandria database"}, "values": {"has_imaginary_modes": false, "highest_frequency_cm-1": 839, "optical_frequencies_at_gamma_cm-1": [113, 123, 133, 162, 172, 206, 235, 249, 254, 269, 307, 325, 369, 397, 462, 464, 492, 568, 577, 606, 686, 704, 761, 808], "highest_longitudinal_frequency_at_gamma_cm-1": 839, "frequencies_at_zone_boundary_cm-1": {"q = (1/2, 1/2, 1/2)": [38, 68, 100, 113, 134, 150, 180, 199, 211, 218, 234, 279, 285, 289, 346, 367, 443, 448, 483, 519, 579, 600, 622, 699, 734, 785, 820], "q = (1/2, 0, 1/2)": [38, 79, 103, 123, 128, 150, 183, 191, 196, 217, 243, 261, 279, 310, 349, 380, 427, 458, 470, 483, 571, 596, 635, 705, 743, 782, 823], "q = (0, 1/2, 1/2)": [43, 76, 101, 114, 123, 160, 176, 185, 198, 219, 222, 270, 284, 309, 354, 371, 450, 456, 466, 545, 577, 591, 638, 695, 738, 779, 811], "q = (1/2, 1/2, 0)": [51, 73, 87, 119, 129, 154, 181, 202, 211, 219, 245, 279, 283, 288, 334, 371, 433, 449, 478, 510, 568, 597, 640, 710, 736, 794, 830], "q = (0, 1/2, 0)": [53, 80, 86, 117, 129, 144, 177, 192, 204, 223, 230, 273, 284, 308, 350, 376, 447, 458, 462, 535, 566, 592, 644, 707, 742, 792, 812], "q = (1/2, 0, 0)": [62, 73, 80, 115, 135, 145, 185, 193, 205, 231, 243, 256, 275, 306, 342, 387, 417, 459, 469, 482, 572, 589, 639, 694, 769, 791, 832], "q = (0, 0, 1/2)": [66, 71, 100, 105, 107, 145, 165, 183, 195, 234, 248, 259, 263, 306, 328, 378, 404, 464, 471, 493, 573, 594, 660, 688, 698, 761, 828]}, "dispersion_cm-1": {"(ζ, 0, 0)": {"ζ = 0": [0, 0, 0, 119, 129, 138, 164, 172, 206, 240, 253, 264, 296, 317, 340, 370, 422, 462, 470, 492, 568, 595, 656, 691, 749, 804, 822], "ζ = 1/4*": [40, 63, 94, 100, 124, 140, 170, 181, 207, 230, 252, 264, 287, 305, 346, 377, 419, 460, 470, 487, 571, 590, 647, 692, 757, 800, 828], "ζ = 1/2": [62, 73, 80, 115, 135, 145, 185, 193, 205, 231, 243, 256, 275, 306, 342, 387, 417, 459, 469, 482, 572, 589, 639, 694, 769, 791, 832]}, "(0, ζ, 0)": {"ζ = 0": [0, 0, 0, 113, 127, 135, 170, 177, 206, 248, 250, 262, 275, 312, 346, 397, 432, 463, 477, 532, 571, 602, 629, 692, 760, 787, 808], "ζ = 1/4*": [38, 64, 92, 109, 122, 134, 170, 189, 203, 228, 249, 262, 275, 312, 349, 393, 434, 461, 468, 533, 571, 597, 637, 696, 752, 791, 811], "ζ = 1/2": [53, 80, 86, 117, 129, 144, 177, 192, 204, 223, 230, 273, 284, 308, 350, 376, 447, 458, 462, 535, 566, 592, 644, 707, 742, 792, 812]}, "(0, 0, ζ)": {"ζ = 0": [0, 0, 0, 114, 128, 160, 172, 172, 206, 236, 249, 267, 270, 307, 325, 370, 397, 464, 468, 493, 569, 588, 654, 695, 705, 763, 826], "ζ = 1/4*": [42, 45, 70, 110, 120, 153, 168, 179, 200, 235, 250, 261, 268, 306, 326, 374, 400, 464, 470, 493, 571, 591, 657, 692, 702, 762, 827], "ζ = 1/2": [66, 71, 100, 105, 107, 145, 165, 183, 195, 234, 248, 259, 263, 306, 328, 378, 404, 464, 471, 493, 573, 594, 660, 688, 698, 761, 828]}}, "density_of_states": {"bin_width_cm-1": 50, "percent_of_modes": [2, 9, 10, 10, 11, 8, 6, 4, 4, 8, 3, 6, 5, 2, 5, 5, 4]}, "mean_frequency_cm-1": 368, "mean_frequency_by_element_cm-1": {"Sr": 119, "V": 314, "Mo": 253, "O": 437}, "debye_temperature_of_the_mean_frequency_K": 705, "widest_gap_cm-1": 19, "branch_groups": [{"branches": 15, "range_cm-1": [0, 357], "kinetic_energy_percent": {"O": 50, "Sr": 20, "Mo": 16, "V": 14}}, {"branches": 5, "range_cm-1": [365, 545], "kinetic_energy_percent": {"O": 88}}, {"branches": 3, "range_cm-1": [564, 673], "kinetic_energy_percent": {"O": 88}}, {"branches": 4, "range_cm-1": [684, 839], "kinetic_energy_percent": {"O": 87}}], "zero_point_energy_meV_per_atom": 68.4, "vibrational_free_energy_meV_per_atom": {"50 K": 68, "100 K": 66, "200 K": 56, "298 K": 38, "600 K": -51, "1000 K": -224}, "vibrational_entropy_J_per_K_mol_atoms": {"50 K": 1.8, "100 K": 5.8, "200 K": 13.7, "298 K": 20.5, "600 K": 35.3, "1000 K": 47.3}, "isochoric_heat_capacity_J_per_K_mol_atoms": {"50 K": 3.5, "100 K": 8.3, "200 K": 14.9, "298 K": 18.7, "600 K": 22.9, "1000 K": 24.2}, "isochoric_specific_heat_at_298_K_J_per_g_K": 0.51, "mean_on_site_force_constant_N_per_m": {"Sr": 92, "V": 411, "Mo": 614, "O": 225}, "rms_displacement_along_one_axis_at_298_K_Å": null, "rms_displacement_along_one_axis_at_0_K_Å": null, "rms_displacement_by_axis_at_298_K_Å": null}, "ground_state": {"method": "r²SCAN+U", "program": "dft", "energy_above_hull_meV_per_atom": 94, "magnetic_order": "ferromagnetic", "kind_of_order_is_decided_in_this_method": false}, "notes_on_the_results": {"notes": ["No mode is imaginary at the wavevectors that were calculated. Between them the interpolation dips to 26i cm⁻¹ in a few modes, which is probably its own error. Calculated directly at q = (−1/4, 1/8, 1/4), where it gave 25i, the lowest mode is 53 cm⁻¹.", "The zone's boundary is listed only where a wave doubles the cell. The softest mode there has 52% of its kinetic energy on Sr, 29% on O and 13% on Mo.", "The displacements are unsettled and may be far off, and the sums at 50 to 200 K are less sure than the rest, since they rest on the longest waves, which the interpolation makes too soft.", "The forces are those of its calculated ferromagnetic order at 0 K.", "The dispersion's lines are in the reciprocal axes of the conventional cell, and run from Γ up to the wave that doubles the primitive cell. A point with * is interpolated, which is least sure for the lowest branches, and can make a real mode imaginary. At ζ = 0 the longitudinal modes have their shift for that direction. Here the interpolation may well make the lowest modes too soft.", "The remaining notes are on the crystal's structure and ground state.", "The magnetic order is undecided, since the lowest states are too close to rank with confidence."]}, "run_times": {"this_property": ["r²SCAN+U single point, 272 runs (spin-polarised): from 13 s (9 atoms, 6×6×6 k-mesh) to 5.5 min (72 atoms, 30 k-points) on 16 vCPUs, summing to 3.3 h.", "PBEsol+U single point, 4 runs (9 atoms, spin-polarised): from 10 s (48 k-points, light settings) to 17 s (90 k-points) on 4 vCPUs (AMD EPYC), summing to 53 s.", "PBEsol+U search for the lowest filling of the orbitals, 2 runs (9 atoms, 3×3×3 k-mesh, spin-polarised, light settings): 8 to 15 s each on 4 vCPUs (AMD EPYC).", "PBEsol+U relaxation, 3 runs (9 atoms, spin-polarised): from 9 s (90 k-points, 8 steps) to 20 s (336 k-points, 2 steps) on 16 vCPUs (AMD EPYC), summing to 48 s.", "PBEsol+U single point with band energies, 3 runs (9 atoms, 336 k-points, spin-polarised): from 16 s (bands at 52 k-points) to 26 s (bands at 262 k-points) on 16 vCPUs (AMD EPYC), summing to 59 s.", "PBEsol+U DFPT permittivity and Born charges with their ground state (9 atoms, 180 k-points, further k-points of its own for the field's response, spin-polarised): 67 s on 16 vCPUs (Intel Xeon).", "phonopy, phonon spectrum and thermal properties from given force constants (9 atoms): 4 s on 4 vCPUs (Intel Xeon).", "phonopy, phonon density of states from given force constants (9 atoms): 3 s on 4 vCPUs (Intel Xeon).", "phonopy, phonon dispersion from given force constants (9 atoms): 2 s on 4 vCPUs (Intel Xeon).", "Together these used 54 vCPU-hours."]}}